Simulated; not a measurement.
{"formula": "C14H15BrO3", "space_group": "P2_1", "property": "refractive index and optical absorption", "method": {"name": "r²SCAN+rVV10 by independent particles, moved to HSE06's gap, without excitons, local fields, phonons or spin–orbit coupling", "program": "dft", "known_error": "In our tests on three crystals of molecules or rare-gas atoms the refractive index was 6 to 9% too high, partly because their relaxed cells are denser than the measured ones."}, "notes": ["Local fields, which are strong in a molecule or a molecular ion, would lower the index most along its bonds, and can halve the birefringence, though they hardly changed a carbonate's.", "The onsets rest on HSE06's gap, which is too narrow in such crystals, and leave out excitons, which lower a real edge and so take back much of that error, or reverse it. In our two tests, that gap lay 0.3 and 0.4 eV above the measured edge of absorption.", "Coordinates of k are in the reciprocal axes of the conventional cell.", "The remaining notes are on the crystal's structure and ground state.", "In a crystal of molecules, the gap in r²SCAN+rVV10 was typically 35 to 45% narrower than by G₀W₀ in our tests."], "values": {"refractive_index_at_long_wavelengths": 1.71, "electronic_permittivity": 2.92, "refractive_index_at_589_nm": 1.74, "refractive_index_at_589_nm_by_polarisation": {"at 42° from c": 1.59, "along b": 1.76, "at 16° from a": 1.87}, "birefringence_at_long_wavelengths": 0.25, "birefringence_at_589_nm": 0.284, "abbe_number": 28, "onset_of_direct_absorption_at_1_per_μm_eV": 4.18, "onset_above_band_gap_eV": 0.01, "onset_of_direct_absorption_at_10_per_μm_eV": 4.52, "direct_absorption_at_589_nm_per_μm": 0, "efficiency_of_an_ideal_solar_cell_0.5_μm_thick_by_direct_absorption_percent": 0.0}, "structure": {"cell": {"a": 7.708, "b": 10.75, "c": 8.448, "beta": 116.17}, "sites": [["C", "2a", 0.0256, 0, 0.3384], ["C", "2a", 0.0509, 0.7408, 0.3542], ["C", "2a", 0.0944, 0.3008, 0.621], ["C", "2a", 0.1079, 0.4302, 0.6291], ["C", "2a", 0.1708, 0.9405, 0.3128], ["C", "2a", 0.1845, 0.8107, 0.3204], ["C", "2a", 0.2163, 0.3483, 0.101], ["C", "2a", 0.2432, 0.209, 0.1235], ["C", "2a", 0.3371, 0.7518, 0.2861], ["C", "2a", 0.3755, 0.6132, 0.3284], ["C", "2a", 0.4016, 0.4142, 0.2184], ["C", "2a", 0.4032, 0.1661, 0.0754], ["C", "2a", 0.4089, 0.7361, 0.8184], ["C", "2a", 0.4398, 0.8769, 0.833], ["H", "2a", 0.014, 0.1007, 0.3304], ["H", "2a", 0.0599, 0.6401, 0.3592], ["H", "2a", 0.1073, 0.1613, 0.0431], ["H", "2a", 0.2002, 0.2475, 0.5978], ["H", "2a", 0.1666, 0.3775, 0.9644], ["H", "2a", 0.2234, 0.4757, 0.6108], ["H", "2a", 0.2761, 0.9917, 0.2867], ["H", "2a", 0.2836, 0.1866, 0.2619], ["H", "2a", 0.3017, 0.7117, 0.8649], ["H", "2a", 0.3073, 0.9262, 0.7467], ["H", "2a", 0.3512, 0.7083, 0.6801], ["H", "2a", 0.3577, 0.1804, 0.9343], ["H", "2a", 0.4251, 0.0662, 0.1004], ["H", "2a", 0.4426, 0.3933, 0.3569], ["H", "2a", 0.4806, 0.9069, 0.9686], ["O", "2a", 0.371, 0.548, 0.1931], ["O", "2a", 0.417, 0.5745, 0.4753], ["O", "2a", 0.4432, 0.8077, 0.2384], ["Br", "2a", 0.0043, 0.4004, 0.1586]], "relaxed_in": "r²SCAN+rVV10", "starting_structure": "a measured one from the Crystallography Open Database"}, "ground_state": {"method": "r²SCAN+rVV10", "program": "dft", "energy_above_hull_meV_per_atom": 184, "magnetic_order": "none"}, "notes_on_the_results": {"notes": ["Every transition is moved up by 1.10 eV, which makes the least direct gap 4.18 eV, as in HSE06. That is also its band gap, to within 0.02 eV.", "The transition across r²SCAN+rVV10's least direct gap, at the zone-boundary point k = (0, 0, 0.5), is weak: its Kane energy 2|p|²/m is 0.12 eV, as a mean over polarisations. That is summed over the 2 transitions within about 0.03 eV of the lowest. The first transition at that point whose mean Kane energy is 1 eV or more lies 1.90 eV higher.", "Some polarisation reaches 1 per μm at 4.18 eV, and at 4.57 eV all of them do, a spread of 0.39 eV. The first polarisation lies along b and the last at 37° from c, 90° apart. In between, the strongest absorption falls back to 0.02 per μm, at 4.43 eV.", "Up to 11 eV, the mean ε₂, smoothed by 0.1 eV, has 5 peaks, of which the lowest in energy and the most prominent are 2.6 at 5.0 eV, 2.8 at 6.5 eV, 1.9 at 8.1 eV and 1.3 at 8.7 eV."]}, "run_times": {"this_property": ["HSE06 single point with band energies (66 atoms, 12 k-points, bands at 6 k-points): 37 s on 32 vCPUs (Intel Xeon).", "r²SCAN+rVV10 single point with independent-particle optics (66 atoms, 32 k-points, 251 bands, k·p interpolation between the k-points): 97 s on 16 vCPUs (Intel Xeon).", "r²SCAN+rVV10 single point with independent-particle optics (66 atoms, 32 k-points, 1 k-point for the optics, 91 empty bands): 45 s on 16 vCPUs (Intel Xeon).", "Together these used 58 vCPU-minutes."]}}